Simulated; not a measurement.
{"material": "amorphous SiO₂/largely crystalline HfO₂ with an oxide layer of Tl, at 10.9×10¹⁴ cations/cm²", "family": "thinner and thicker dipole layers between amorphous silica and largely crystalline hafnia", "design": {"dopant": "Tl", "codopant": null, "share": 50, "cations": 12}, "added_cations_1e14_per_cm2": {"Tl": 10.88}, "method": "Learned potentials made this structure. NEP89 quenched the two films, and PET-MAD relaxed them, and then, with every mass set to 25 u, melted the middle of the stack at 5000 K, held it at 3200 K for 4.5 ps, cooled it to 1400 K in 9 ps and then to 100 K, and relaxed it. r²SCAN at 500 eV (PAW, Γ point, dipole correction) then relaxed it for up to 12 steps, towards 0.12 eV/Å. Atoms tagged 0 stayed where the potentials put them, and those tagged 2 moved as one body. The undoped stacks' and crystalline oxides' values were calculated beforehand in the DFT code, with the same PAW files. A threshold shift is the vacuum step of a blank, which is the same stack with a layer of HfO₂, less this stack's. The blank's layer has as many cations as this one. What HSE06 adds to the blank is taken from a blank with eight. No cell was tested for whether bonds still join the silica to the hafnia.", "check_against_measurements": "At this dose the method failed its check. With La, Al and Y, mean shifts from the blank were 0.37 V off, where predicting no shift gives 0.29, though the three came out in the measured order. From the stack with no layer, which wasn't the check's zero, they were 0.20 V off. The measured values were interpolated or scaled from other doses, and the other elements and quantities are unchecked at this one. No measured shift was compared for Tl.", "limits": "There is no silicon channel, gate metal or fixed charge, and the layer was put at the interface by hand. The potentials have no explicit long-range electrostatics. PET-MAD's energies favour large dipoles more than r²SCAN's do, so it probably exaggerates differences between layers. The slab's free faces can set its gap. The melt's height is fixed by an assumed volume for each oxide, which the added thickness mostly repeats.", "note": "This is one small glass. Its step scatters from glass to glass by 0.6 to 1.2 V, depending on the layer, so only the mean of many is a prediction. A state's shares are as the DFT code divides it among the atoms, and another division would give other shares.", "zero_of_the_shifts": "The blank only adds HfO₂ to HfO₂, which should shift nothing, yet its vacuum step lies 0.41 ± 0.05 V from that of the stack with no layer, for an unknown cause. So the zero of these shifts is unsure by about that much, and those from the blank were mostly more negative than the measured ones.", "threshold_shift_of_all_cells_V": {"mean": -1.462, "standard_error": 0.076, "cells": 119, "mean_from_the_stack_with_no_layer": -1.042}, "r2SCAN": {"vacuum_step_hafnia_less_silica_eV": -1.338, "slab_gap_eV": 2.775, "highest_filled_state_shares": {"O": 0.59, "Si": 0.03, "Hf": 0.0, "Tl": 0.38}, "lowest_empty_state_shares": {"O": 0.29, "Si": 0.01, "Hf": 0.04, "Tl": 0.66}, "threshold_shift_V": 0.281, "largest_force_left_eV_per_angstrom": 0.069, "dopants": {"Tl": {"effective_coordination_number": 3.19, "oxygen_bond_angstrom": 2.599, "share_of_its_oxygens_on_Si": 0.56, "share_of_its_oxygens_on_Hf": 0.56}}, "Si_O_Si_bridges": 44, "oxygens_on_one_Si": 8, "O_O_bonds": 0}, "structure_from_the_learned_potentials": {"cell_angstrom": [10.5, 10.5, 30.0], "elements": "O Si O O Si O O O Si O O O Si Si O O Si O O Si Si Si O O O O O O O Si Si O O Si O Si Si O Si O O O O O O O Si O O Si O Si O Si O Si O O O Si O O O Si O O Si Si O O O O O O Hf O O Hf O Hf O Hf O O Hf O O O O O O Hf O O Hf Hf O O Hf O Hf O O O O O O Hf Hf Hf O Hf O Hf Hf O Hf O O O O Hf O O O Hf Hf O O Hf O O O Hf O O Hf O O O Hf O O O O Tl Tl O Tl O Tl Tl O Tl Tl Tl O Tl O Tl Tl Tl", "tags": "111010011110011110000000011011011100110100001000111110100110100100001011222122221211212122112121111122112111112221121122112212211222121112221221111111111111111111", "positions_angstrom": [[10.11, 0.43, 12.581], [9.705, 9.549, 11.822], [5.976, 6.144, 8.959], [5.727, 4.44, 7.108], [4.619, 8.663, 11.249], [9.86, 3.636, 5.708], [4.069, 10.345, 7.447], [7.678, 7.788, 10.297], [0.972, 1.196, 13.176], [6.873, 3.783, 9.461], [3.161, 8.344, 11.943], [3.89, 1.062, 5.104], [5.192, 7.603, 5.892], [5.669, 1.182, 10.784], [1.094, 4.543, 9.629], [3.304, 5.71, 8.906], [1.657, 5.869, 9.009], [2.062, 2.992, 5.457], [9.553, 6.292, 5.866], [6.739, 4.906, 8.266], [4.602, 10.347, 5.902], [10.162, 10.208, 6.334], [0.714, 2.523, 7.645], [4.682, 3.587, 5.02], [3.867, 2.398, 7.363], [8.318, 9.033, 12.51], [2.138, 1.079, 12.012], [0.279, 1.008, 5.537], [8.932, 2.292, 8.987], [8.513, 8.669, 9.191], [3.622, 2.554, 5.743], [1.534, 7.108, 10.101], [5.024, 2.323, 11.664], [7.388, 7.791, 11.918], [6.201, 0.14, 6.069], [4.479, 6.776, 8.736], [1.776, 8.356, 11.057], [0.586, 1.449, 10.06], [4.22, 1.172, 8.389], [3.127, 1.354, 9.559], [7.399, 4.626, 5.132], [4.439, 8.884, 5.194], [8.222, 4.952, 7.579], [5.248, 6.187, 5.098], [5.603, 1.262, 9.137], [1.017, 6.368, 7.574], [5.783, 4.693, 5.516], [9.318, 7.638, 8.202], [9.749, 4.966, 13.989], [0.082, 3.713, 14.609], [1.891, 9.669, 10.123], [1.966, 0.736, 10.445], [0.568, 2.77, 13.311], [8.778, 4.847, 6.033], [5.039, 10.216, 11.176], [7.301, 9.563, 6.572], [8.658, 9.953, 5.793], [0.486, 8.54, 12.05], [1.322, 4.31, 15.431], [10.303, 7.266, 6.958], [7.309, 1.324, 10.84], [10.142, 0.188, 7.888], [4.367, 7.405, 7.263], [7.944, 2.725, 10.19], [7.586, 9.566, 8.175], [0.325, 8.695, 6.304], [10.347, 1.604, 8.656], [0.586, 2.57, 6.029], [9.573, 2.763, 15.467], [6.732, 8.081, 6.17], [9.427, 9.587, 10.209], [4.455, 8.003, 9.785], [8.773, 9.463, 22.965], [5.274, 6.74, 23.164], [1.774, 8.214, 24.55], [10.296, 2.993, 20.86], [3.516, 1.818, 24.974], [0.02, 0.378, 23.444], [5.267, 4.21, 22.968], [0.02, 5.626, 23.451], [3.254, 1.336, 17.36], [5.276, 8.213, 24.555], [3.514, 8.069, 20.449], [7.302, 2.984, 20.638], [7.022, 0.376, 23.451], [9.564, 7.533, 15.39], [7.02, 1.816, 24.979], [3.529, 0.044, 21.286], [0.024, 9.509, 24.917], [1.772, 6.739, 23.162], [5.313, 10.419, 19.211], [8.766, 9.348, 20.851], [1.77, 1.49, 23.158], [7.075, 8.303, 20.488], [8.768, 2.962, 24.555], [1.712, 9.227, 20.88], [1.707, 10.438, 19.309], [7.054, 5.418, 21.356], [5.341, 9.271, 20.862], [1.602, 0.595, 14.498], [1.768, 2.962, 24.552], [7.027, 9.509, 24.928], [10.288, 2.302, 18.023], [2.111, 2.474, 19.949], [3.523, 7.07, 24.974], [5.785, 7.974, 12.129], [3.531, 5.06, 21.267], [5.486, 4.172, 20.817], [3.506, 1.118, 19.246], [8.724, 3.367, 17.248], [0.02, 1.815, 24.975], [3.522, 5.626, 23.449], [8.773, 6.74, 23.163], [6.842, 1.381, 19.528], [1.596, 4.235, 20.827], [8.77, 1.493, 23.162], [0.21, 1.437, 19.698], [1.877, 5.369, 19.188], [3.526, 9.512, 24.926], [0.025, 7.067, 24.978], [0.107, 0.125, 21.392], [8.791, 4.422, 20.796], [5.279, 9.46, 22.969], [5.272, 1.489, 23.165], [6.898, 0.191, 21.352], [8.775, 8.213, 24.552], [7.021, 5.625, 23.452], [0.014, 5.474, 21.341], [7.929, 4.917, 16.224], [3.521, 0.376, 23.448], [7.011, 4.258, 24.929], [1.778, 9.461, 22.965], [3.746, 7.149, 17.506], [5.268, 2.964, 24.554], [10.46, 8.294, 20.403], [4.968, 2.447, 19.843], [3.585, 6.406, 19.233], [8.762, 4.212, 22.971], [7.025, 7.066, 24.98], [1.768, 4.211, 22.968], [8.233, 6.266, 14.788], [0.013, 4.258, 24.925], [3.517, 4.261, 24.926], [6.722, 7.465, 15.351], [8.457, 3.48, 11.496], [9.866, 5.423, 11.426], [5.829, 4.594, 11.881], [7.285, 2.153, 17.771], [4.001, 1.099, 15.002], [7.795, 6.486, 12.736], [4.476, 8.308, 15.622], [0.654, 0.118, 16.603], [5.25, 5.329, 19.238], [7.814, 2.059, 13.48], [7.001, 6.705, 17.999], [3.135, 3.915, 16.901], [8.773, 0.369, 19.522], [1.278, 6.795, 14.695], [8.913, 4.699, 18.837], [10.467, 6.764, 18.173], [8.053, 9.45, 15.618], [2.583, 3.933, 11.475]]}, "structure_after_r2SCAN": {"cell_angstrom": [10.5, 10.5, 30.0], "elements": "O Si O O Si O O O Si O O O Si Si O O Si O O Si Si Si O O O O O O O Si Si O O Si O Si Si O Si O O O O O O O Si O O Si O Si O Si O Si O O O Si O O O Si O O Si Si O O O O O O Hf O O Hf O Hf O Hf O O Hf O O O O O O Hf O O Hf Hf O O Hf O Hf O O O O O O Hf Hf Hf O Hf O Hf Hf O Hf O O O O Hf O O O Hf Hf O O Hf O O O Hf O O Hf O O O Hf O O O O Tl Tl O Tl O Tl Tl O Tl Tl Tl O Tl O Tl Tl Tl", "tags": "111010011110011110000000011011011100110100001000111110100110100100001011222122221211212122112121111122112111112221121122112212211222121112221221111111111111111111", "positions_angstrom": [[10.103, 0.362, 12.614], [9.692, 9.493, 11.837], [5.976, 6.144, 8.953], [5.727, 4.44, 7.108], [4.632, 8.656, 11.25], [9.86, 3.636, 5.708], [4.069, 10.345, 7.447], [7.693, 7.734, 10.296], [1.003, 1.052, 13.216], [6.865, 3.776, 9.452], [3.164, 8.351, 11.929], [3.89, 1.062, 5.104], [5.192, 7.603, 5.892], [5.681, 1.174, 10.775], [1.069, 4.522, 9.588], [3.304, 5.705, 8.907], [1.654, 5.855, 9.002], [2.062, 2.992, 5.457], [9.553, 6.292, 5.866], [6.739, 4.906, 8.266], [4.602, 10.347, 5.902], [10.162, 10.208, 6.334], [0.714, 2.523, 7.645], [4.682, 3.587, 5.02], [3.867, 2.398, 7.363], [8.327, 8.929, 12.536], [2.127, 0.981, 12.012], [0.279, 1.008, 5.537], [8.923, 2.282, 8.955], [8.504, 8.654, 9.195], [3.622, 2.554, 5.743], [1.534, 7.075, 10.112], [5.031, 2.325, 11.637], [7.393, 7.705, 11.918], [6.201, 0.14, 6.069], [4.479, 6.776, 8.736], [1.774, 8.336, 11.048], [0.584, 1.439, 10.063], [4.22, 1.172, 8.389], [3.121, 1.314, 9.56], [7.399, 4.626, 5.132], [4.439, 8.884, 5.194], [8.222, 4.952, 7.579], [5.248, 6.187, 5.098], [5.606, 1.256, 9.129], [1.017, 6.368, 7.574], [5.783, 4.693, 5.516], [9.318, 7.638, 8.202], [9.491, 4.56, 13.968], [-0.04, 3.47, 14.679], [1.856, 9.632, 10.089], [1.952, 0.694, 10.436], [0.676, 2.636, 13.423], [8.778, 4.847, 6.033], [5.068, 10.204, 11.179], [7.301, 9.563, 6.572], [8.658, 9.953, 5.793], [0.485, 8.5, 12.043], [1.016, 4.243, 15.618], [10.303, 7.266, 6.958], [7.319, 1.324, 10.824], [10.142, 0.188, 7.888], [4.367, 7.405, 7.263], [7.95, 2.722, 10.164], [7.586, 9.566, 8.175], [0.325, 8.695, 6.304], [10.347, 1.604, 8.656], [0.586, 2.57, 6.029], [9.559, 2.374, 15.476], [6.732, 8.081, 6.17], [9.4, 9.575, 10.228], [4.466, 8.004, 9.783], [8.811, 8.958, 23.013], [5.312, 6.235, 23.212], [1.813, 7.709, 24.598], [10.315, 2.502, 20.876], [3.554, 1.314, 25.022], [0.058, -0.127, 23.492], [5.305, 3.706, 23.016], [0.059, 5.122, 23.499], [3.25, 0.836, 17.403], [5.314, 7.708, 24.603], [3.552, 7.594, 20.461], [7.341, 2.504, 20.676], [7.06, -0.129, 23.499], [9.402, 7.192, 15.378], [7.058, 1.311, 25.027], [3.561, -0.441, 21.332], [0.062, 9.004, 24.965], [1.81, 6.235, 23.21], [5.352, 9.942, 19.248], [8.807, 8.862, 20.892], [1.808, 0.985, 23.206], [7.107, 7.833, 20.551], [8.806, 2.458, 24.603], [1.741, 8.753, 20.916], [1.731, 9.953, 19.338], [7.088, 4.927, 21.404], [5.378, 8.8, 20.904], [1.631, 0.376, 14.502], [1.806, 2.457, 24.599], [7.065, 9.005, 24.975], [10.3, 1.819, 18.034], [2.132, 1.975, 19.995], [3.561, 6.565, 25.022], [5.795, 7.944, 12.12], [3.564, 4.577, 21.311], [5.524, 3.682, 20.864], [3.534, 0.642, 19.279], [8.745, 2.936, 17.287], [0.058, 1.31, 25.023], [3.56, 5.122, 23.497], [8.811, 6.235, 23.211], [6.875, 0.909, 19.567], [1.622, 3.72, 20.882], [8.809, 0.988, 23.21], [0.23, 0.952, 19.712], [1.91, 4.835, 19.233], [3.564, 9.007, 24.974], [0.063, 6.562, 25.026], [0.143, -0.348, 21.434], [8.825, 3.936, 20.847], [5.317, 8.956, 23.017], [5.31, 0.984, 23.213], [6.93, -0.278, 21.397], [8.813, 7.709, 24.6], [7.059, 5.12, 23.5], [0.052, 4.972, 21.394], [7.932, 4.529, 16.281], [3.559, -0.129, 23.496], [7.049, 3.753, 24.977], [1.816, 8.956, 23.012], [3.669, 6.508, 17.523], [5.306, 2.459, 24.602], [10.496, 7.816, 20.45], [5.002, 1.964, 19.895], [3.6, 5.891, 19.312], [8.8, 3.708, 23.019], [7.063, 6.561, 25.028], [1.806, 3.706, 23.016], [8.091, 5.906, 14.806], [0.051, 3.753, 24.973], [3.555, 3.756, 24.974], [6.52, 6.991, 15.377], [8.494, 3.476, 11.452], [9.927, 5.339, 11.578], [5.684, 4.639, 11.758], [7.322, 1.713, 17.819], [4.047, 0.701, 15.098], [7.756, 6.372, 12.722], [4.398, 7.929, 15.831], [0.743, -0.296, 16.582], [5.278, 4.84, 19.284], [7.73, 2.107, 13.434], [7.027, 6.213, 18.047], [3.003, 3.597, 16.804], [8.803, -0.115, 19.56], [1.145, 6.66, 14.69], [8.96, 4.238, 18.884], [10.544, 6.202, 18.142], [7.878, 9.077, 15.636], [2.478, 3.869, 11.455]]}, "run_times": ["melt and quench of 2 cells with the learned potential PET-MAD, 64 runs (162 atoms): 2,665 to 5,609 s each on 4 vCPUs (AMD EPYC, Intel Xeon).", "r²SCAN relaxation, 119 runs (162 atoms): 107 to 829 s each on 16 vCPUs (AMD EPYC, Intel Xeon).", "HSE06 single point, 4 runs (162 atoms): 426 to 900 s each on 16 vCPUs (AMD EPYC, Intel Xeon)."]}